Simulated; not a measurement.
{"formula": "Ge", "space_group": "Fd-3m", "property": "point defect", "of": {"defect": "interstitial Cu"}, "method": {"name": "HSE06 supercell at one k-point, with the atoms relaxed from where r²SCAN left them after a search in PBEsol, and corrected for its size, with r²SCAN's changes of energy in a larger supercell of 128 atoms", "program": "VASP 6.6.1, with our DFT code for the band gap and the permittivities, and pydefect 0.10.1 for the correction", "known_error": "This sort of defect wasn't checked systematically, but donors' levels deeper than 0.1 eV were 0.3 eV from measured ones on average, and anion vacancies' 0.5 eV; those tests had no larger supercell and no relaxation in the hybrid. This method failed a later check on impurities in Ge, which was that check's only host with a gap under 1 eV. It missed 9 of 19 measured levels, and we allowed at most a fifth. With each missed one put at a band edge, it was off by 31% of the gap on average, and a guess of mid-gap by 24%. That leaves out 11 more, which it hadn't settled or hadn't been run for."}, "notes": ["Charges from +3 to −1 were calculated, in a supercell of 54 atoms whose images lie 12.0 Å apart. There, at one mean-value k-point, away from Γ, VASP relaxed eight defect structures with PBEsol, and then, with r²SCAN, the best at each charge that the defect held. A relaxation stops, often at its first step in the second functional, once it is predicted to gain under 4 meV more in the first or 8 meV in the second, and that gain is counted. One that runs out of steps may have up to 50 meV left. The size correction (after Kumagai and Oba) uses a static permittivity of 17.5. Across a direct gap of only 0.37 eV that permittivity may be too large, and so the correction too small.", "Where Cu has a partly filled d or f shell, its levels are less sure, since its starting structures and spins are r²SCAN's, and a hybrid too can misplace such a shell.", "A shallow level's depth isn't the hybrid's own, since the model takes its mass and permittivity from the study in r²SCAN."], "caution": "Some of these results are doubtful; see the notes after them.", "structure": {"origin_choice": 2, "cell": {"a": 5.673}, "sites": [["Ge", "8a", 0.125, 0.125, 0.125]], "relaxed_in": "r²SCAN", "starting_structure": "a measured one from the Crystallography Open Database"}, "values": {"host_band_gap_eV": 0.77, "stable_charges": [1, 0], "transition_levels": [{"charges": "+1/0", "above_valence_band_eV": 0.77, "below_conduction_band_eV": 0.0, "kind": "shallow donor"}]}, "measured": ["Measured on Ge (Fd-3m): defect level above the valence band 0.23 eV (single crystal, for Cu, interstitial, deep donor, DLTS).", "Measured on Ge (Fd-3m): defect level above the valence band 0.23 eV (for Cu, interstitial Cu, deep donor, level H3, p-type, DLTS)."], "ground_state": {"method": "r²SCAN", "program": "our DFT code", "energy_above_hull_meV_per_atom": 0, "magnetic_order": "none"}, "notes_on_the_results": {"notes": ["VASP then relaxed the perfect cell and three of the defect's structures in HSE06, on the same lattice. The perfect cell's atoms hardly moved. The valence-band top is the perfect cell's highest level, moved by r²SCAN's step from its k-point to the true top, and the gap of 0.8 eV is HSE06's by our DFT code.", "With r²SCAN, VASP also relaxed the states that are stable or nearly so in a larger supercell, of 128 atoms whose images lie 16.0 Å apart, and corrected them likewise. That changed their energies by 0.00 eV at +1 and −0.02 eV at 0. HSE06 wasn't run in that cell, and its energies at those charges are given the same changes.", "As the Fermi level rises through the gap, the defect's charge goes from +1 to 0. (+1/0) is shallow: no deeper state of its electron was found, and a hydrogen-like model with a calculated band mass of 0.048 free-electron masses binds it by under 0.01 eV. No negative state was found to be stable in the gap (though the crossing (+1/−1) lies only 0.34 eV inside the conduction band).", "Counting from the valence-band top, the study from r²SCAN's energies, in the same gap, has (+1/0) shallow, under 0.01 eV from the conduction-band bottom by a hydrogen-like model.", "At a charge of +1, it has 10 Ge at 2.52 to 2.89 Å.", "The defect's own relaxation in HSE06 gained 0.01 eV at +1, 0.00 eV at 0 and 0.00 eV at −1.", "With so narrow a gap in r²SCAN the bands are far from parabolic, so the band mass is rough, and so is a shallow level's depth. Only the nearest neighbours are listed, so longer bonds may be left out.", "The remaining notes are on the crystal's structure and ground state.", "In r²SCAN, a gap as narrow as this crystal's is often half the real one, or less."]}, "run_times": {"this_property": ["Our DFT code, r²SCAN single point (2 atoms, 6×6×6 k-mesh): 4 s on 4 vCPUs (Intel Xeon).", "Our DFT code, HSE06 single point with band energies (2 atoms, 7×7×7 k-mesh, bands at 3 k-points): 10 s on 16 vCPUs (AMD EPYC).", "Our DFT code, r²SCAN single point with band energies (2 atoms, 7×7×7 k-mesh, bands at 4 k-points): 5 s on 4 vCPUs (Intel Xeon).", "Our DFT code, r²SCAN DFPT Γ-point phonons, permittivity and Born charges with their ground state (2 atoms, 9×9×9 k-mesh, 9×9×9 k-mesh for the density and further k-points of its own for the field's response): 20 s on 4 vCPUs (Intel Xeon).", "pydefect, finite-size charge corrections, 12 runs: 2 to 3 s each on 4 vCPUs (AMD EPYC), summing to 25 s.", "Its runs, timed or not, include those on the perfect crystal, and the semilocal search for the defect's structures."]}}